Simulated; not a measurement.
{"formula": "TiMo3N4", "space_group": "Pm-3m", "property": "core-level shift in X-ray photoemission", "of": {"line": "Ti 2p", "reference": "titanium, in space group 194"}, "method": {"name": "r²SCAN without spin–orbit coupling, with a core electron lifted to the Fermi level on one atom in a supercell of 64 atoms, and the valence electrons relaxed (ΔSCF). Our own script subtracts the reference crystal's result", "program": "VASP 6.6.1", "known_error": "Our only tests on magnets were ten lines of Fe, Co, Ni, NiO, Co₃Sn₂S₂, CuBi₂O₄ and VN (to which r²SCAN gives moments), of which divalent Cu's lay 1.5 eV below the measured one, and the others from 0.7 below to 0.4 above, while in ionic oxides without moments most lines were about 1 eV too high."}, "notes": ["A positive shift is a higher binding energy than the reference's. The initial-state part is from the level's depth in the ground state, and the screening part is positive where the hole is screened less well than in the reference. Satellites, vibrations and surfaces are left out.", "The level's depth is from the crystal's own cell, and the screening part from two runs of the supercell with the same settings, with the hole and without. There the hole's atom is a species of its own, and the others may have softer PAW files.", "The reference was calculated at its measured structure."], "caution": "The crystal's structure or ground state is in some doubt; see the notes after the results.", "values": {"binding_energy_from_the_fermi_level_eV": 454.88, "binding_energy_shift_eV": 1.08, "initial_state_part_eV": 1.34, "screening_part_eV": -0.26, "counted_from": "the Fermi level", "reference_counted_from": "the Fermi level"}, "structure": {"cell": {"a": 4.32}, "sites": [["Ti", "1a", 0, 0, 0], ["Mo", "3c", 0, 0.5, 0.5], ["N", "1b", 0.5, 0.5, 0.5], ["N", "3d", 0.5, 0, 0]], "relaxed_in": "r²SCAN", "starting_structure": "an ordered model of a disordered alloy, made by putting other elements into a structure from the Materials Project or the Crystallography Open Database and relaxing it with the learned potential PET-OMat"}, "ground_state": {"method": "r²SCAN", "program": "our DFT code", "energy_above_hull_meV_per_atom": 311, "magnetic_order": "ferrimagnetic"}, "notes_on_the_results": {"notes": ["The spins were started in the crystal's ferrimagnetic order. The reference, titanium, is calculated with no moments allowed, so any shift includes what the moments themselves do. The hole changes its atom's valence moment from 0.0 to 0.5 μB. A real line then has satellites, and this is the energy of its best screened part.", "The remaining notes are on the crystal's structure and ground state.", "Only some starts reach its moments, and DFT often gives such a metal moments that the real one lacks, so this one's may not be real."]}, "run_times": {"this_property": ["VASP, r²SCAN ground state with its core levels, 2 runs: 37 s (2 atoms, 6,776 k-points) and 94 s (8 atoms, 1,024 k-points, spin-polarised) on 16 vCPUs (AMD EPYC).", "VASP, r²SCAN ΔSCF core-level binding energy from a ground state and a core-hole run, 2 runs: 8.3 min (36 atoms, 4×4×4 k-mesh) and 2.8 h (64 atoms, 45 k-points, spin-polarised) on 16 vCPUs (AMD EPYC).", "Together these used 47 vCPU-hours.", "Its runs, timed or not, include those on its reference."]}}